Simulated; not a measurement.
{"formula": "SnF4", "space_group": "I4/mmm", "property": "relaxed structure and ground state", "method": {"name": "RPBE", "program": "dft", "in_general": "The crystal is relaxed with density functional theory in a plane-wave PAW code, using RPBE, a GGA functional, with spin. DFT starts from a learned potential's guess (PET-MAD or PET-OMat) where that lies near the starting structure, and from the starting structure too where the guess goes far. A few collinear magnetic orders are tried wherever a moment survives, and the relaxation keeps the starting symmetry unless such an order lowers it. All this is at 0 K, for perfectly ordered crystals, without zero-point energy, spin–orbit coupling, a Hubbard U or long-range dispersion forces."}, "caution": "Some of these results are doubtful; see the notes after them.", "values": {"volume_Å3_per_atom": 19.27, "density_g_per_cm3": 3.36, "formation_energy_eV_per_atom": -2.282, "band_gap_eV": 3.55, "least_direct_gap_eV": 3.8, "magnetic_order": "none"}, "structure": {"cell": {"a": 4.209, "c": 10.88}, "sites": [["Sn", "2a", 0, 0, 0], ["F", "4c", 0, 0.5, 0], ["F", "4e", 0, 0, 0.1749]], "relaxed_in": "RPBE", "starting_structure": "a measured one from the Crystallography Open Database", "before_relaxation": {"space_group": "I4/mmm", "cell": {"a": 4.05, "c": 7.93}, "sites": [["Sn", "2a", 0, 0, 0], ["F", "4c", 0, 0.5, 0], ["F", "4e", 0, 0, 0.237]]}}, "measured": ["Measured at an unlisted temperature: a = 4.050 Å and c = 7.930 Å (Naturwissenschaften 49, 254, 1962; COD 1528582). The relaxed volume is 48.2% larger. In the measured cell, the relaxed fractional coordinates put every atom within 0.50 Å of its measured place."], "notes_on_the_results": {"notes": ["Relaxed SnF₄: space group I4/mmm, 5 atoms in the primitive cell, 19.27 Å³ per atom, 3.36 g/cm³", "Neighbours: Sn has 6 F (2 at 1.90 and 4 at 2.10 Å). F1 has 2 Sn at 2.10 Å (180° apart). F2 has 1 Sn at 1.90 Å.", "The strongest bonds, judged by their lengths, form layers, and the shortest contact between those is F–F at 3.39 Å.", "DFT ends in this structure from a learned potential's guess, which lay near the starting structure.", "Formation energy: −2.282 eV per atom, from grey Sn (space group Fd-3m) and F₂ molecules.", "Magnetism: no moments survive from a start with parallel spins.", "Band gap (RPBE): 3.55 eV, indirect, from the zone-boundary point k = (0.5, 0.5, 0) to Γ. The least direct gap is 3.80 eV, at Γ. Here k is in the reciprocal axes of the conventional cell."], "on_the_method": {"caveats": ["Its layers, chains or molecules are all but unbound in this functional, so its volume probably depends on where the relaxation stopped."]}}, "run_times": {"this_calculation": ["RPBE single point (5 atoms, 128 k-points, spin-polarised): 4 s on 4 vCPUs (Intel Xeon).", "RPBE relaxation, 3 runs (5 atoms): from 4 s (128 k-points, 2 steps) to 9 s (128 k-points, 15 steps) on 4 vCPUs, summing to 17 s.", "RPBE single point with band energies, 2 runs (5 atoms, 128 k-points): 3 s (bands at 12 k-points) and 6 s (bands at 60 k-points) on 4 vCPUs.", "Together these used 2.0 vCPU-minutes."]}}